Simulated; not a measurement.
{"formula": "LaNpBr6", "space_group": "P-6", "property": "magnetic ground state among collinear orders", "method": {"name": "r²SCAN+U (U = 1 eV on Np)", "program": "dft", "known_error": "Our tests don't give its error for the magnetic order of a compound of Np or Pu, and it can choose the wrong order, or give one to a crystal that really has none."}, "notes": ["The moments are spins alone, and a site's is that within a sphere whose radius is about 0.4 of its atom's shortest bond.", "The values with spin–orbit coupling rest on a further run, with no atom moved and the spins started along c. All the others leave it out. A small change in an actinide's spin doesn't show that the coupling matters little.", "The moments on neptunium are the spins alone, without the orbital moment, which opposes the spin and is usually as large or larger. The real moments on neptunium, and their order, may be quite different, or they may vanish.", "With spin–orbit coupling a gap in r²SCAN+U is usually too narrow, so it needn't be nearer the real one than the gap without."], "caution": "Some of these results are doubtful; see the notes after them.", "structure": {"cell": {"a": 8.046, "c": 4.472}, "sites": [["La", "1a", 0, 0, 0], ["Np", "1d", "1/3", "2/3", 0.5], ["Br", "3j", 0.0562, 0.4226, 0], ["Br", "3k", 0.2803, 0.249, 0.5]], "relaxed_in": "r²SCAN+U (U = 1 eV on Np)", "starting_structure": "a calculated one from the Open Quantum Materials Database"}, "values": {"magnetic_order": "ferromagnetic", "kind_of_order_is_decided_in_this_method": false, "net_moment_μB_per_formula_unit": 4.0, "magnetisation_T": 0.19, "site_moments_μB": {"Np": 3.85}, "with_spin_orbit": {"sizes_of_spin_moments_μB": {"Np": 3.72}, "net_spin_moment_μB_per_formula_unit": 3.88}, "without_it_on_the_same_k_points": {"sizes_of_spin_moments_μB": {"Np": 3.85}, "net_spin_moment_μB_per_formula_unit": 4.0}, "list_of_orders": [{"order": "spins opposed in all of the Np–Np pairs at 4.47 Å and none at 8.05 Å", "energy_meV_per_magnetic_atom": -0.1}, {"order": "spins opposed in all of the Np–Np pairs at 4.47 Å and 2/3 at 8.05 Å", "energy_meV_per_magnetic_atom": -0.1}, {"order": "spins opposed in none of the Np–Np pairs at 4.47 Å and 2/3 at 8.05 Å", "energy_meV_per_magnetic_atom": 0.0}, {"order": "parallel spins", "energy_meV_per_magnetic_atom": 0}]}, "ground_state": {"method": "r²SCAN+U", "program": "dft", "energy_above_hull_meV_per_atom": 1}, "notes_on_the_results": {"notes": ["By their coarse meshes of k-points, the list's energies can be several meV off.", "The lowest orders that were compared lie within 1 meV per magnetic atom of each other, so in this method the crystal would order only below about 10 K, if at all, unless other pairs of spins couple more strongly.", "The magnetic order is undecided, since the lowest states are too close to rank with confidence. One of them has opposed spins and no net moment, and the values are for another.", "No state is clearly lower than this one, of those found from four collinear starts. The list's distances and energies, per Np, are from rougher runs with fewer k-points, on the structure relaxed from parallel spins. With the full k-points, and relaxed only where that promised a gain, the best other state lies 0.1 meV per Np lower. That is so slight that parallel spins are shown by convention. The gap depends on the order: in r²SCAN+U and on the same k-points, another state, with opposed spins and no net moment, has a gap that is 0.17 eV wider.", "An order of the f orbitals shifts atoms by up to 0.02 Å, which is averaged out in the structure that is given.", "The electrons with a U may settle in several states, and this is the lowest that a search found in this cell. The orbitals with a U have less symmetry than the starting structure, and the atoms were free to follow. A run that starts from free atoms' orbitals, with high parallel spins, ends instead in another insulating state. That lies 26 meV per atom above the lowest state that a search of the orbitals finds, with both on a starting guess that a learned potential had relaxed and DFT hadn't."]}}